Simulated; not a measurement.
{"formula": "Ag3Zn12Al", "space_group": "P4/mmm", "property": "electric field gradients and quadrupole couplings", "method": {"name": "r²SCAN", "program": "dft", "known_error": "In our tests on 74 crystals, 83 quadrupole couplings of various elements lay typically 10% from the measured ones, and within 25% four times in five, though small ones can be far off."}, "notes": ["The gradients are for atoms at rest. Vzz is the tensor's principal value of largest size. A coupling is the size of eQVzz/h, for the isotope's tabulated quadrupole moment Q (Stone, IAEA, INDC(NDS)-0833, 2021). A site's number counts its element's sites in the structure's order."], "caution": "Some of these results are doubtful; see the notes after them.", "values": {"sites": {"Ag1": {"Vzz_1e21_V_per_m2": null}, "Ag2": {"Vzz_1e21_V_per_m2": null}, "Zn1": {"Vzz_1e21_V_per_m2": null}, "Zn2": {"Vzz_1e21_V_per_m2": null}, "Zn3": {"Vzz_1e21_V_per_m2": 0.45, "asymmetry": 0.0, "isotope": "67Zn", "quadrupole_coupling_size_MHz": 1.32, "highest_NQR_line_MHz": 0.396}, "Zn4": {"Vzz_1e21_V_per_m2": null}, "Zn5": {"Vzz_1e21_V_per_m2": 0.52, "asymmetry": 0.49, "isotope": "67Zn", "quadrupole_coupling_size_MHz": 1.54, "highest_NQR_line_MHz": 0.442}, "Al": {"Vzz_1e21_V_per_m2": 0.06, "asymmetry": 0.0, "Vzz_axis": "along c", "isotope": "27Al", "quadrupole_coupling_size_MHz": 0.218, "highest_NQR_line_MHz": 0.065}}}, "structure": {"cell": {"a": 3.881, "c": 15.766}, "sites": [["Ag", "1a", 0, 0, 0], ["Ag", "2g", 0, 0, 0.2502], ["Zn", "1c", 0.5, 0.5, 0], ["Zn", "1d", 0.5, 0.5, 0.5], ["Zn", "2h", 0.5, 0.5, 0.2484], ["Zn", "4i", 0, 0.5, 0.1246], ["Zn", "4i", 0, 0.5, 0.3775], ["Al", "1b", 0, 0, 0.5]], "relaxed_in": "r²SCAN", "starting_structure": "a calculated one from the Alexandria database"}, "ground_state": {"method": "r²SCAN", "program": "dft", "energy_above_hull_meV_per_atom": 52, "magnetic_order": "none"}, "notes_on_the_results": {"notes": ["In 10²¹ V/m², Vzz comes out as +0.04 (asymmetry 0.00) at Ag1, −0.47 (asymmetry 0.00) at Ag2, +0.29 (asymmetry 0.00) at Zn1, +0.29 (asymmetry 0.00) at Zn2 and +0.19 (asymmetry 0.40) at Zn4. That isn't given as a value, since it changes much with the k-points.", "By Löwdin's projections, Al's p orbital along the axis of Vzz holds 1.15 electrons, and the two across it 1.12 each on average. These counts move charge from anions to cations, so they compare only between sites with like neighbours, and to about 0.03 electron. In our tests an imbalance of under 0.2 electron followed the gradient poorly.", "At Zn3 and Zn5, a coarser mesh of k-points may change the gradient by up to a quarter, or by 0.04 × 10²¹ V/m² where it is small."]}, "run_times": {"this_property": ["r²SCAN single point with electric field gradients (16 atoms, 768 k-points): 17 s on 16 vCPUs (AMD EPYC).", "r²SCAN single point with electric field gradients (16 atoms, 392 k-points): 38 s on 4 vCPUs (AMD EPYC).", "r²SCAN single point (16 atoms, 864 k-points): 23 s on 16 vCPUs (AMD EPYC).", "Together these used 13 vCPU-minutes."]}}